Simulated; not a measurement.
{"formula": "PmGd2N3", "space_group": "P-3m1", "property": "relaxed structure and formation energy", "method": {"name": "r²SCAN", "program": "our DFT code", "known_error": "On compounds of trivalent lanthanides with 4f in the core in our tests, it missed measured volumes by 1.5% and five formation enthalpies by 0.1 eV per atom on average. Its competing phases and elements may have used any of our builds. Put on one zero, their energies agreed within 0.13 meV per atom in nine of ten, but about one magnetic run in fifty ended in another state."}, "notes": ["A learned potential took the relaxation's first steps, and DFT finished it. No distortion of lower symmetry was looked for, except any that an order of spins or orbitals brings, so the crystal may be unstable against one.", "The hull is built from a list of measured and predicted phases of these elements, in the same method. Most of those were relaxed by a learned potential and then loosely by DFT, which in a few left the potential's cell as it was.", "The density takes Pm's mass number as 145.", "The states at the Fermi level are averaged over about 0.1 eV.", "A label such as N1 counts that element's sites, in the structure's order.", "The formation energy is relative to double hcp Pm, ferromagnetic hcp Gd and N₂ molecules.", "Our list of phases has no other structure of this formula, so none was compared.", "Pm is calculated as trivalent, with its 4f electrons held in the core, so their moment and levels are left out. Its PAW file is pslibrary's, regenerated with an added f projector that was set by agreement with VASP.", "Holding 4f in the core leaves false steps in formation energy from one lanthanide to the next. The energy above the hull mostly cancels these steps. A frozen 4f shell overstates the lanthanides' contraction.", "Promethium has no stable isotope, so this crystal is radioactive.", "r²SCAN can choose the wrong magnetic order in a metal."], "caution": "Some of these results are doubtful; see the notes after them.", "structure": {"cell": {"a": 3.547, "c": 8.693}, "sites": [["Pm", "1a", 0, 0, 0], ["Gd", "2d", "1/3", "2/3", 0.3356], ["N", "1b", 0, 0, 0.5], ["N", "2d", "1/3", "2/3", 0.8284]], "relaxed_in": "r²SCAN", "before_relaxation": {"source": "a calculated one from the Open Quantum Materials Database", "space_group": "P-3m1", "cell": {"a": 3.533, "c": 8.65}, "sites": [["Pm", "1a", 0, 0, 0], ["Gd", "2d", "1/3", "2/3", 0.3355], ["N", "1b", 0, 0, 0.5], ["N", "2d", "1/3", "2/3", 0.8284]]}}, "values": {"formation_energy_eV_per_atom": -1.737, "energy_above_hull_meV_per_atom": 5, "band_gap_eV": 0.0, "states_at_fermi_level_per_eV_per_atom": 0.02, "unenhanced_sommerfeld_coefficient_mJ_per_K2_per_mol_of_atoms": 0.05, "density_g_per_cm3": 8.79, "volume_Å3_per_atom": 15.79, "magnetic_order_without_the_4f_moments_of_Pm": "ferromagnetic", "kind_of_order_is_decided_in_this_method": false, "net_moment_without_the_4f_moments_of_Pm_μB_per_formula_unit": 14.0, "dimensions_of_bonding": 3, "is_polar": false, "nearest_neighbours_Å": {"Gd–N": 2.5, "Pm–N": 2.53}, "neighbours": {"Pm": "6 N at 2.53 Å, 6 Pm at 3.55 Å and 6 Gd at 3.56 Å [PmN₆ octahedron]", "Gd": "6 N at 2.50 Å, 9 Gd (3 at 3.52 and 6 at 3.55 Å) and 3 Pm at 3.56 Å [GdN₆ octahedron]", "N1": "6 Gd at 2.50 Å", "N2": "3 Gd at 2.50 Å and 3 Pm at 2.53 Å"}, "lowest_mixture_of_other_formulas": [{"formula": "GdN", "space_group": "Fm-3m", "share_of_atoms": 0.667, "formation_energy_eV_per_atom": -1.779, "structure_is_from": "the Materials Project"}, {"formula": "PmN", "space_group": "Fm-3m", "share_of_atoms": 0.333, "formation_energy_eV_per_atom": -1.671, "structure_is_from": "the Materials Project"}], "energy_above_that_mixture_meV_per_atom": 5}, "notes_on_the_results": {"notes": ["Through its 6 N, Pm shares edges with 6 Pm and 6 Gd, and corners with 6 Gd. Through its 6 N, Gd shares edges with 3 Pm and 9 Gd, and corners with 3 Pm and 3 Gd (Gd–N–Gd 180°).", "The magnetic order is undecided, since the lowest states are too close to rank with confidence.", "It has no gap, as the valence and conduction bands overlap, by at least 0.30 eV.", "Its bands, in r²SCAN, touch or overlap only slightly, and that functional can close a real gap."]}, "run_times": {"relaxation_and_ground_state": ["The learned potential PET-OMat, first guess at the structure, which DFT may not use (6 atoms): 11 s on 4 vCPUs (AMD EPYC).", "Our DFT code, r²SCAN single point, 8 runs (spin-polarised): from 13 s (6 atoms, 144 k-points) to 45 s (6 atoms, 1,125 k-points) on 4 vCPUs (Intel Xeon), summing to 4.0 min.", "Our DFT code, r²SCAN single point, 7 runs (spin-polarised): from 10 s (12 atoms, 288 k-points, light settings) to 42 s (24 atoms, 144 k-points, light settings) on 16 vCPUs, summing to 2.5 min.", "Our DFT code, r²SCAN relaxation (6 atoms, 540 k-points, spin-polarised, 6 steps): 11 s on 16 vCPUs (Intel Xeon).", "Our DFT code, r²SCAN single point with band energies, 3 runs (6 atoms, 1,152 k-points, spin-polarised): from 12 s (bands at 423 k-points) to 18 s (bands at 316 k-points) on 16 vCPUs, summing to 47 s.", "Our DFT code, r²SCAN single point with band energies (6 atoms, 1,152 k-points, bands at 8 k-points, spin-polarised): 35 s on 4 vCPUs (Intel Xeon).", "Together these used 75 vCPU-minutes."]}}